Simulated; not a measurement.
{"formula": "KNaRhF6", "space_group": "P312", "property": "altermagnetism and spin splitting", "method": {"name": "r²SCAN", "program": "dft", "known_error": "Its classing of a given order agreed with a second analysis for all 137 antiferromagnets in our tests, so it is as sure as the calculated order and structure."}, "notes": ["These values belong to the calculated collinear order, which may well not be the real one, and another order would have others.", "The remaining notes are on the crystal's structure and ground state.", "r²SCAN can choose the wrong magnetic order, or give one to a crystal that really has none."], "caution": "The crystal's structure or ground state is in some doubt; see the notes after the results.", "values": {"is_altermagnet": false, "largest_spin_moment_within_a_sphere_μB": 0.59}, "structure": {"cell": {"a": 5.635, "c": 5.483}, "sites": [["K", "1a", 0, 0, 0], ["Na", "1d", "1/3", "2/3", 0.5], ["Rh", "1f", "2/3", "1/3", 0.5], ["F", "6l", 0.3892, 0.0492, 0.6984]], "relaxed_in": "r²SCAN", "starting_structure": "a calculated one from the Alexandria database"}, "ground_state": {"method": "r²SCAN", "program": "dft", "energy_above_hull_meV_per_atom": 21, "magnetic_order": "antiferromagnetic", "kind_of_order_is_decided_in_this_method": false}, "notes_on_the_results": {"notes": ["In the calculated order, spins are opposed in all of the Rh–Rh pairs at 5.48 Å and in 2/3 at 5.63 Å. The real crystal's pattern can be another.", "It isn't an altermagnet, since a translation takes one spin's atoms to the other's, which makes the two spins' bands the same at every k-point. None of the orders that were searched is one.", "The remaining notes are on the crystal's structure and ground state.", "The magnetic order is undecided, since the lowest states are too close to rank with confidence.", "The gap depends on the order: in r²SCAN and on the same k-points, another state, with a net moment of 1.0 μB per formula unit, has a gap that is 0.11 eV narrower.", "Without a U, the gap in r²SCAN of a compound with moments on an open d shell can be several times too narrow.", "The ground state leaves out spin–orbit coupling, which is strong on Rh, and can change or remove the moments, and with them the order and any gap."]}}